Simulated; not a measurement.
{"formula": "K2BaYF8", "space_group": "I-4m2", "property": "relaxed structure and formation energy", "method": {"name": "r²SCAN", "program": "dft", "known_error": "On oxides and halides in our tests, it missed measured formation enthalpies by 0.07 eV per atom and volumes by 1% on average. Its competing phases and elements may have used any of our builds. Put on one zero, their energies agreed within 0.13 meV per atom in nine of ten, but about one magnetic run in fifty ended in another state."}, "notes": ["A learned potential took the relaxation's first steps, and DFT finished it. No distortion of lower symmetry was looked for, except any that an order of spins or orbitals brings, so the crystal may be unstable against one.", "The hull is built from a list of measured and predicted phases of these elements, in the same method. Most of those were relaxed by a learned potential and then loosely by DFT, which in a few left the potential's cell as it was.", "In our tests the cohesive energies of 22 transition metals missed by 0.4 eV per atom on average, and a compound carries its elements' errors in proportion.", "The states at the Fermi level are averaged over about 0.1 eV.", "A label such as K1 counts that element's sites, in the structure's order.", "The formation energy is relative to bcc K, bcc Ba, hcp Y (ferromagnetic in r²SCAN, unlike the real metal; the moments lower that metal by about 40 meV per Y atom) and F₂ molecules.", "Our list of phases has no other structure of this formula, so none was compared.", "r²SCAN can give a metal moments that are too large, or that the real one lacks, and can choose the wrong order."], "caution": "Some of these results are doubtful; see the notes after them.", "values": {"formation_energy_eV_per_atom": -3.499, "energy_above_hull_meV_per_atom": 76, "cohesive_energy_eV_per_atom": 4.74, "band_gap_eV": 0.0, "states_at_fermi_level_per_eV_per_atom": 0.67, "unenhanced_sommerfeld_coefficient_mJ_per_K2_per_mol_of_atoms": 1.57, "density_g_per_cm3": 3.61, "volume_Å3_per_atom": 17.51, "magnetic_order": "ferromagnetic", "kind_of_order_is_decided_in_this_method": false, "net_moment_μB_per_formula_unit": 1.0, "dimensions_of_bonding": 3, "is_polar": false, "nearest_neighbours_Å": {"Y–F": 2.29, "Ba–F": 2.65, "K–F": 2.68}, "neighbours": {"K1": "8 F at 2.68 Å [KF₈ cube]", "K2": "8 F at 2.72 Å [distorted KF₈ cube]", "Ba": "8 F at 2.65 Å [BaF₈ cube]", "Y": "8 F at 2.29 Å [YF₈ cube]", "F": "1 Y at 2.29 Å, 1 Ba at 2.65 Å and 2 K at 2.68 and 2.72 Å"}, "lowest_mixture_of_other_formulas": [{"formula": "Ba4Y3F17", "space_group": "P1", "share_of_atoms": 0.333, "formation_energy_eV_per_atom": -4.376, "structure_is_from": "the Materials Project"}, {"formula": "K2YF5", "space_group": "Pnma", "share_of_atoms": 0.333, "formation_energy_eV_per_atom": -3.769, "structure_is_from": "the Materials Project"}, {"formula": "KF2", "space_group": "I4/mmm", "share_of_atoms": 0.25, "formation_energy_eV_per_atom": -2.048, "structure_is_from": "our own calculations"}, {"formula": "BaF2", "space_group": "Fm-3m", "share_of_atoms": 0.083, "formation_energy_eV_per_atom": -4.183, "structure_is_from": "the Materials Project"}], "energy_above_that_mixture_meV_per_atom": 76}, "structure": {"cell": {"a": 6.036, "c": 11.531}, "sites": [["K", "2a", 0, 0, 0], ["K", "2c", 0, 0.5, 0.25], ["Ba", "2b", 0, 0, 0.5], ["Y", "2d", 0, 0.5, 0.75], ["F", "16j", 0.2184, 0.2778, 0.6371]], "relaxed_in": "r²SCAN", "before_relaxation": {"source": "a calculated one from the Alexandria database", "space_group": "I-4m2", "cell": {"a": 6.095, "c": 11.842}, "sites": [["K", "2a", 0, 0, 0], ["K", "2c", 0, 0.5, 0.25], ["Ba", "2b", 0, 0, 0.5], ["Y", "2d", 0, 0.5, 0.75], ["F", "16j", 0.2163, 0.2776, 0.6369]]}}, "notes_on_the_results": {"notes": ["Through its 8 F, Ba shares edges with 4 Y. Through its 8 F, Y shares edges with 4 Ba. That count leaves out K.", "The magnetic order is undecided, since a rougher run with opposed spins, which are slight within the atomic spheres, ended near or below parallel spins and wasn't followed up.", "Any gap is under 0.05 eV. Its Fermi level lies about 0.2 eV below a gap of about 7.3 eV, with 1 hole between them for every 12 atoms. The crystal's carriers and moments are those of holes in its anions' p bands. A functional without exact exchange spreads such holes too far, and so can a hybrid on the same symmetric structure. A real crystal would probably trap them, on single anions or in bonds between two, and not be a magnetic metal."]}, "run_times": {"relaxation_and_ground_state": ["The learned potential PET-MAD, first guess at the structure, which DFT may not use (12 atoms): 11 s on 4 vCPUs (AMD EPYC).", "r²SCAN single point, 9 runs (12 atoms): from 10 s (5×5×5 k-mesh, light settings) to 45 s (5×5×5 k-mesh, spin-polarised, light settings) on 4 vCPUs (Intel Xeon), summing to 4.3 min.", "r²SCAN single point, 3 runs (spin-polarised): from 18 s (12 atoms, 5×5×5 k-mesh, light settings) to 34 s (12 atoms, 432 k-points) on 16 vCPUs (Intel Xeon), summing to 78 s.", "r²SCAN relaxation, 2 runs (12 atoms, 200 k-points): 15 s (5 steps) and 41 s (spin-polarised, 6 steps) on 16 vCPUs (Intel Xeon).", "r²SCAN single point with band energies, 2 runs (12 atoms, 432 k-points, spin-polarised): 31 s (bands at 30 k-points) and 38 s (bands at 114 k-points) on 16 vCPUs (Intel Xeon).", "Together these used 72 vCPU-minutes."]}}